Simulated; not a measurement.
{"formula": "CsCeCdSe3", "space_group": "Cmcm", "property": "the gap and the moments in a hybrid functional", "method": {"name": "a hybrid functional, starting from the crystal as relaxed in r²SCAN+rVV10", "program": "dft", "settings": {"hybrid": "r2SCANh"}, "run_in": "r²SCANh", "as_run": ["The DFT code calculated the crystal as relaxed in r²SCAN+rVV10, with no atom moved and in its magnetic order, in r²SCANh, which has 10% exact exchange at every range, with the rest of exchange and correlation from r²SCAN."], "in_general": "Bands and any moments are made self-consistent in the hybrid from the ground state's magnetic order, with atoms held and without spin–orbit coupling. The less a crystal screens, the more exact exchange it needs. In our tests against 125 nonmagnetic solids' measured gaps, HSE06 was mostly nearer where PBE0 gave under 5 eV, which averaged 0.5 too wide. PBE0 was nearer above. Beyond 6.5 eV both fell short. The DFT code gives the levels and the moments, and our own scripts find the band edges among them."}, "notes": ["The DFT code calculated the crystal as relaxed in r²SCAN+rVV10, with no atom moved and in its magnetic order, in r²SCANh, which has 10% exact exchange at every range, with the rest of exchange and correlation from r²SCAN."], "values": {"band_gap_by_r²SCANh_in_eV": 2.7}, "structure": {"cell": {"a": 4.396, "b": 15.705, "c": 11.422}, "sites": [["Cs", "4c", 0, 0.2573, 0.25], ["Ce", "4a", 0, 0, 0], ["Cd", "4c", 0, 0.5404, 0.25], ["Se", "4c", 0, 0.9396, 0.25], ["Se", "8f", 0, 0.3761, 0.5527]], "relaxed_in": "r²SCAN+rVV10", "starting_structure": "a measured one from the Crystallography Open Database"}, "notes_on_the_results": {"notes": ["Band gap (r²SCANh): 2.70 eV, direct. That is in the zone of the magnetic cell, which is twice as large as the crystal's primitive cell and folds its bands. r²SCAN+rVV10's own gap is 1.09 eV, and direct.", "Moments in r²SCANh: Ce 1.01 (1.02 before) μB, with a net moment of 0.00 μB per formula unit."]}, "run_times": {"this_calculation": ["r²SCANh single point with band energies (24 atoms, 12 k-points, bands at 6 k-points, spin-polarised): 14 min on 32 vCPUs (Intel Xeon)."]}}